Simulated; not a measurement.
{"formula": "Ca2Ag5Zn2Al", "space_group": "P4/mbm", "property": "plasma frequency and Fermi velocity", "method": {"name": "r²SCAN", "program": "The DFT code and BoltzTraP2 26.3.1", "known_error": "In our tests on 28 metals, its plasma frequencies missed the measured ones by 13% in the median and were mostly too high, most of all in the magnets Fe and FeSn, at 1.7 and 2.6 times the measured."}, "notes": ["BoltzTraP2 interpolated the bands from 6460 irreducible k-points. The sums over the Fermi surface are at 300 K, without spin–orbit coupling. The plasma frequency is Drude's, unscreened. All electrons are taken to have one mean free path λ, which isn't calculated. Correlations that make electrons heavier are left out."], "values": {"plasma_frequency_eV": 5.11, "rms_fermi_velocity_1e5_m_per_s": 7.37, "resistivity_times_mean_free_path_1e-16_ohm_m2": 15.5, "lowest_plasma_frequency_eV": 4.0, "highest_plasma_frequency_eV": 6.82, "resistivity_times_mean_free_path_along_best_axis_1e-16_ohm_m2": 9.84, "resistivity_times_mean_free_path_along_worst_axis_1e-16_ohm_m2": 21.6}, "structure": {"cell": {"a": 10.104, "c": 3.826}, "sites": [["Ca", "4g", 0.1776, 0.6776, 0], ["Ag", "2c", 0, 0.5, 0.5], ["Ag", "8j", 0.0581, 0.1979, 0.5], ["Zn", "4g", 0.3791, 0.8791, 0], ["Al", "2a", 0, 0, 0]], "relaxed_in": "r²SCAN", "starting_structure": "a calculated one from the Alexandria database"}, "ground_state": {"method": "r²SCAN", "program": "dft", "energy_above_hull_meV_per_atom": 93, "magnetic_order": "none"}, "notes_on_the_results": {"notes": ["The plasma frequency is 4.00 eV in the ab plane and 6.82 along c, with a root mean square of 5.11. On their own k-mesh, these sums have 0.36 states per eV and atom at the Fermi level.", "The resistivity times λ is 21.6 × 10⁻¹⁶ Ω m² in the ab plane and 9.84 along c, with a harmonic mean of 15.5."]}, "run_times": {"this_property": ["r²SCAN single point with band energies, 27 runs (20 atoms, 108 k-points): from 11 s (bands at 33 k-points) to 3.5 min (bands at 600 k-points) on 16 vCPUs, summing to 27 min.", "BoltzTraP2, band interpolation and Boltzmann transport, 6 runs (20 atoms): from 6 s (10 bands, 33 irreducible k-points) to 67 s (11 bands, 2,400 irreducible k-points) on 4 vCPUs (AMD EPYC), summing to 1.9 min.", "BoltzTraP2, band interpolation and Boltzmann transport (20 atoms, 11 bands, 6,460 irreducible k-points): 3.2 min on 32 vCPUs (AMD EPYC).", "Together these used 9.2 vCPU-hours."]}}